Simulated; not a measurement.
{"material": "amorphous Co₅₃B₂₆Fe₂₁", "nominal_atomic_percent": {"B": 26.0, "Co": 53.0, "Fe": 21.0}, "how_its_cells_were_made": "The learned potential PET-OMat-S 1.0 cooled 4 melts of about 100 atoms (starting temperature 2400 to 2800 K) at 67 to 76 K/ps, with its pressure corrected to DFT's, to 45% of their starting temperature, and then to 300 K in a few ps. VASP, in r²SCAN at one k-point, with collinear spin from a ferromagnetic start, then relaxed each glass's atoms and volume at 0 K. So fast a quench leaves more disorder than a real glass has, and the composition may really crystallise or unmix.", "cell": "Number 3 of 4. One cell's values scatter about the glass's.", "atoms_in_the_cell": {"B": 26, "Co": 52, "Fe": 21}, "structure": {"method": "A learned potential's quench, relaxed in r²SCAN by VASP.", "cubic_cell_side_angstrom": 9.83, "positions_angstrom": {"B": [[6.75, 9.0, 3.34], [1.48, 1.56, 8.57], [1.39, 4.74, 3.26], [6.29, 4.08, 8.92], [2.99, 6.55, 7.12], [0.07, 6.89, 1.35], [0.58, 1.88, 7.06], [8.08, 6.28, 1.04], [7.01, 2.96, 5.32], [3.43, 6.76, 2.22], [6.97, 2.28, 2.14], [4.65, 0.94, 0.48], [7.23, 6.54, 4.52], [3.33, 1.25, 1.65], [3.33, 3.76, 8.14], [9.19, 0.48, 0.59], [4.21, 3.86, 3.8], [1.26, 5.71, 7.2], [2.45, 9.5, 1.47], [3.69, 6.28, 0.51], [4.63, 0.9, 6.5], [8.0, 3.84, 2.75], [6.07, 9.72, 0.4], [0.3, 8.3, 6.45], [7.3, 2.47, 8.06], [9.63, 1.09, 2.36]], "Co": [[4.99, 2.63, 1.59], [1.4, 0.08, 6.89], [5.09, 2.7, 8.04], [2.91, 0.65, 5.1], [1.04, 3.74, 7.72], [5.2, 0.1, 2.33], [1.51, 7.62, 7.94], [2.95, 4.71, 6.31], [1.01, 8.98, 4.63], [9.38, 5.03, 1.98], [9.3, 1.84, 8.78], [1.96, 7.62, 0.65], [5.71, 6.18, 0.37], [4.7, 5.09, 2.24], [5.0, 0.35, 8.47], [4.2, 1.78, 3.62], [7.51, 6.01, 8.84], [6.66, 1.89, 0.06], [2.77, 3.27, 2.11], [8.47, 2.29, 3.91], [1.24, 1.24, 0.78], [0.58, 2.99, 2.84], [6.18, 3.43, 3.54], [8.76, 2.88, 6.51], [4.86, 5.27, 7.64], [4.33, 7.05, 5.69], [3.49, 8.95, 6.81], [9.2, 6.89, 5.24], [4.33, 4.28, 0.04], [6.88, 4.15, 1.02], [2.54, 5.5, 8.8], [1.05, 6.81, 3.18], [3.1, 5.59, 3.9], [5.5, 5.19, 4.96], [0.28, 9.43, 8.87], [8.86, 9.79, 3.92], [0.16, 5.94, 9.29], [8.56, 7.89, 7.61], [6.97, 5.7, 2.72], [6.37, 8.07, 8.95], [8.04, 4.69, 4.73], [3.22, 2.2, 9.55], [1.85, 0.94, 3.06], [5.89, 8.77, 6.84], [2.41, 3.14, 4.54], [6.59, 1.33, 6.58], [4.96, 9.33, 4.77], [8.49, 3.96, 9.0], [8.67, 8.1, 0.28], [6.84, 4.19, 6.94], [9.03, 5.35, 7.03], [0.65, 1.7, 5.09]], "Fe": [[5.29, 7.32, 3.44], [6.74, 6.56, 6.57], [8.46, 7.53, 2.98], [2.71, 9.63, 9.07], [4.28, 8.41, 0.86], [8.85, 0.35, 6.46], [7.63, 0.14, 8.64], [2.83, 2.08, 6.98], [8.8, 2.57, 1.2], [6.54, 1.11, 4.18], [0.47, 8.95, 2.0], [2.98, 8.48, 3.36], [2.0, 5.37, 1.4], [7.44, 8.54, 5.22], [4.83, 2.93, 5.66], [1.83, 7.01, 5.48], [1.02, 3.61, 0.21], [4.14, 7.45, 8.54], [6.64, 7.98, 1.49], [0.63, 4.67, 5.19], [7.68, 0.33, 1.86]]}}, "density": {"method": "The volume that VASP's r²SCAN gave after the learned potential's quench.", "known_error": "Against 31 measured amorphous metals it was 3% high on average, and its root-mean-square error in a change was 9%.", "g_per_cm3": 7.9}}